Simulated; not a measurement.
{"formula": "Ba3TiO5", "space_group": "I4/mcm", "property": "vacancy", "of": {"defect": "O vacancy", "site": ["O", "4c", 0, 0, 0], "charge": 0}, "method": {"name": "r²SCAN supercell, relaxed in a fixed cell", "program": "dft", "known_error": "In 25 pure metals the vacancy's energy was 0.3 eV from the measured one on average and up to 1.1 eV off, and O's in twelve oxides 0.8 eV and up to 1.9; no alloy or metallic compound was checked, and of magnetic compounds only two oxides, whose O vacancies were 0.3 and 0.9 eV too high."}, "notes": ["It is in a supercell of 72 atoms that repeats every 10.3 Å.", "In the compound the chemical potential of O is at most its element's, and wherever it is lower, the vacancy costs less by as much.", "Only the neutral defect was calculated, though in a crystal with a gap a charged one may cost less.", "An element's sites are numbered in the order in which the structure lists them.", "The remaining notes are on the crystal's structure and ground state.", "In a wide-gap oxide of Ti, V, Nb, Ta, Mo or W, the gap in r²SCAN is typically 0 to 15% below the measured edge of absorption, by our tests."], "structure": {"cell": {"a": 7.31, "c": 11.895}, "sites": [["Ba", "4a", 0, 0, 0.25], ["Ba", "8h", 0.1799, 0.6799, 0], ["Ti", "4b", 0, 0.5, 0.25], ["O", "4c", 0, 0, 0], ["O", "16l", 0.1391, 0.6391, 0.3427]], "relaxed_in": "r²SCAN", "starting_structure": "a calculated one from the Materials Project"}, "values": {"formation_energy_with_its_atom_put_in_its_element_eV": 6.17, "the_same_with_no_atom_moved_eV": 6.41, "element_as": "O₂ molecules", "change_of_net_moment_muB": 0.0}, "ground_state": {"method": "r²SCAN", "program": "dft", "energy_above_hull_meV_per_atom": 0, "magnetic_order": "none"}, "notes_on_the_results": {"notes": ["Of the sites that DFT relaxed, the cheapest is O1.", "Relaxing moves the nearest atoms: 6 Ba by 0.09 Å outwards on average.", "The crystal's gap in r²SCAN is 3.18 eV, and the vacancy leaves 2.0 electrons in levels about 0.3 eV under the conduction band. In so small a cell, the vacancy's energy can lie 0.5 eV from a lone one's.", "A learned potential (PET-OMat) finds the crystal itself ready to distort, which may be its own error, so DFT started from the undistorted crystal. Other minima weren't looked for, and one may be lower. Also relaxed: O2, 0.17 eV higher (its largest move is O's 0.28 Å and its highest filled level lies about 1.7 eV above the valence band)."]}, "run_times": {"this_property": ["The learned potential PET-OMat, relaxations of a supercell with a vacancy (71 atoms, 2 defect positions): 74 s on 16 vCPUs (Intel Xeon).", "r²SCAN relaxation in a fixed cell, 3 runs (4 k-points): from 16 s (71 atoms, 5 steps) to 29 s (71 atoms, 8 steps) on 16 vCPUs (AMD EPYC), summing to 61 s.", "r²SCAN single point, 5 runs (71 atoms): from 17 s (3×3×3 k-mesh) to 32 s (4 k-points, spin-polarised) on 16 vCPUs (AMD EPYC), summing to 2.1 min.", "r²SCAN single point, 3 runs: from 7 s (18 atoms, 16 k-points) to 19 s (71 atoms, 4 k-points) on 4 vCPUs (AMD EPYC), summing to 39 s.", "Together these used 72 vCPU-minutes.", "Its runs, timed or not, include those on the perfect crystal, but not any shared ones behind its element's energy."]}}